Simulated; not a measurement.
{"formula": "CoPt2", "space_group": "Cm", "property": "magnetic ground state among collinear orders", "method": {"name": "r²SCAN", "program": "dft", "known_error": "On metals of V to Ni other than oxides and halides in our tests, it told rightly whether a magnet has a net moment or is an antiferromagnet in 82 of 96, made strong magnets' net moments 14% too large on average, and gave moments to 13 of 22 that have no magnetic order. Its competing phases and elements may have used any of our builds. Put on one zero, their energies agreed within 0.13 meV per atom in nine of ten, but about one magnetic run in fifty ended in another state."}, "notes": ["The moments are spins alone, and a site's is that within a sphere whose radius is about 0.4 of its atom's shortest bond.", "A label such as Co1 counts that element's sites, in the structure's order.", "The values with spin–orbit coupling rest on a further run, with no atom moved and the spins started along c. All the others leave it out.", "Moments that are too large can reverse the polarisation's sign, as they do in iron.", "r²SCAN puts the magnetic metals Cr, Fe and Co too low in energy beside many of their compounds, so one that has been made can seem unstable, most of all where that element is among its competing phases.", "In our tests r²SCAN made most magnetic metals' net moments too large, a few by over half. A weak moment can be several times too large, and even a large one may not be real."], "caution": "Some of these results are doubtful; see the notes after them.", "structure": {"cell": {"a": 10.127, "b": 2.722, "c": 6.397, "beta": 104.86}, "sites": [["Co", "2a", 0, 0, 0], ["Co", "2a", 0.3345, 0, 0.6697], ["Pt", "2a", 0.0464, 0, 0.6259], ["Pt", "2a", 0.3946, 0, 0.2744], ["Pt", "2a", 0.6711, 0, 0.3442], ["Pt", "2a", 0.7287, 0, 0.9405]], "relaxed_in": "r²SCAN", "starting_structure": "a calculated one from the Alexandria database"}, "values": {"magnetic_order": "ferromagnetic", "kind_of_order_is_decided_in_this_method": true, "net_moment_μB_per_formula_unit": 2.87, "magnetisation_T": 0.78, "site_moments_μB": {"Co1": 2.27, "Co2": 2.28, "Pt1": 0.37, "Pt2": 0.36, "Pt3": 0.37, "Pt4": 0.35}, "spin_polarisation_at_fermi_level_percent": -46, "with_spin_orbit": {"sizes_of_spin_moments_μB": {"Co": 2.26, "Pt": 0.33}, "net_spin_moment_μB_per_formula_unit": 2.79}, "without_it_on_the_same_k_points": {"sizes_of_spin_moments_μB": {"Co": 2.27, "Pt": 0.36}, "net_spin_moment_μB_per_formula_unit": 2.86}, "list_of_orders": [{"order": "parallel spins", "energy_meV_per_magnetic_atom": 0}, {"order": "spins opposed in none of the Co1–Co2 pairs at 2.70 Å, none at 4.43 Å and all at 4.73 Å", "energy_meV_per_magnetic_atom": 62}, {"order": "spins opposed in none of the Co1–Co2 pairs at 2.70 Å, all at 4.43 Å and all at 4.73 Å", "energy_meV_per_magnetic_atom": 78}, {"order": "spins opposed in none of the Co1–Co2 pairs at 2.70 Å, all at 4.43 Å and none at 4.73 Å", "energy_meV_per_magnetic_atom": 83}, {"order": "spins opposed in all of the Co1–Co2 pairs at 2.70 Å, none at 4.43 Å and all at 4.73 Å", "energy_meV_per_magnetic_atom": 134}]}, "ground_state": {"method": "r²SCAN", "program": "dft", "energy_above_hull_meV_per_atom": 101}, "notes_on_the_results": {"notes": ["By their coarse meshes of k-points, the list's energies can be several meV off.", "The polarisation is averaged over about 0.1 eV, and is negative since it favours the minority spin.", "The crystal lies 101 meV per atom above another structure of this formula, one from Alexandria in space group I4/mmm.", "This is the lowest state found from 15 collinear starts. The list's distances and energies, per Co, are from rougher runs with fewer k-points, on the structure relaxed from parallel spins. With the two compared states relaxed and with the full k-points, the best other state lies 56 meV per Co higher. The list leaves out further states, from +94 up."]}}